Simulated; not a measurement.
{"formula": "CuVO3", "space_group": "R-3", "property": "Seebeck coefficient against doping and temperature", "of": {"carriers": "holes"}, "method": {"name": "Boltzmann equation at a constant relaxation time, on HSE06's bands with spin–orbit coupling, as our own script fitted them to its levels and r²SCAN's", "program": "The DFT code and BoltzTraP2 26.3.1", "known_error": "In our tests on 16 doped crystals with gaps under 1 eV in r²SCAN, it missed 66 measured coefficients by 20 μV/K in the median, and nine in ten by under 70."}, "notes": ["BoltzTraP2 interpolated the bands from 335 k-points that symmetry leaves distinct, and misses further points near the edges by about 1 meV.", "Each mass is that of one parabolic band with as many holes and the same conductivity or Seebeck coefficient. Those are of the holes alone, and count the undoped crystal's own among them.", "The values without an axis are for grains of all orientations side by side.", "While one sign of carrier conducts, the coefficient depends on how the relaxation time changes with energy, and not on its length. The second set of values has scattering in proportion to the density of states, which in doped crystals missed measurements by more, nearly always falling short, and sometimes had the wrong sign.", "Doping only moves the Fermi level in the static crystal's bands, which is crude at 10²¹ per cm³. Phonon drag and polarons are left out, and whether the crystal can be so doped or so heated isn't calculated.", "The remaining notes are on the crystal's structure and ground state.", "r²SCAN puts Cu's and Ag's filled d levels too high, so such a compound's gap is typically 0.8 to 1.5 eV too narrow, and can close."], "caution": "Some of these results are doubtful; see the notes after them.", "values": {"net_doping_per_cm3": [1e+18, 1e+19, 1e+20, 1e+21], "seebeck_coefficient_microvolt_per_K": {"300 K": [826, 628, 430, 234], "600 K": [874, 676, 478, 278], "900 K": [479, 693, 502, 303]}, "seebeck_coefficient_with_scattering_by_density_of_states_microvolt_per_K": {"300 K": [758, 559, 363, 181], "600 K": [854, 655, 457, 262], "900 K": [246, 683, 498, 301]}, "seebeck_coefficient_by_axis_microvolt_per_K": {"a": {"300 K": [826, 628, 430, 234], "600 K": [876, 678, 479, 280], "900 K": [417, 694, 505, 306]}, "c": {"300 K": [826, 628, 430, 234], "600 K": [871, 673, 474, 275], "900 K": [646, 690, 496, 296]}}, "conductivity_over_relaxation_time_1e18_per_ohm_m_s": {"300 K": [0.0065, 0.065, 0.65, 6.3], "600 K": [0.0047, 0.047, 0.47, 4.5], "900 K": [0.0054, 0.036, 0.36, 3.5]}, "conductivity_over_relaxation_time_by_axis_1e18_per_ohm_m_s": {"a": {"300 K": [0.0067, 0.067, 0.67, 6.5], "600 K": [0.0048, 0.048, 0.48, 4.7], "900 K": [0.0059, 0.038, 0.38, 3.7]}, "c": {"300 K": [0.0062, 0.061, 0.61, 5.9], "600 K": [0.0044, 0.044, 0.43, 4.2], "900 K": [0.0044, 0.033, 0.33, 3.2]}}, "undoped_seebeck_coefficient_microvolt_per_K": {"900 K": -248}, "undoped_seebeck_coefficient_with_scattering_by_density_of_states_microvolt_per_K": {"900 K": -473}, "undoped_seebeck_coefficient_by_axis_microvolt_per_K": {"a": {"900 K": -327}, "c": {"900 K": 52}}, "undoped_conductivity_over_relaxation_time_1e18_per_ohm_m_s": {"900 K": 0.0046}, "undoped_conductivity_over_relaxation_time_by_axis_1e18_per_ohm_m_s": {"a": {"900 K": 0.0055}, "c": {"900 K": 0.0029}}, "undoped_carriers_of_each_sign_per_cm3": {"900 K": 4.6e+17}, "fermi_level_below_the_valence_band_top_eV": {"300 K": [-0.18, -0.12, -0.06, 0.0], "600 K": [-0.42, -0.31, -0.19, -0.06], "900 K": [-0.67, -0.5, -0.32, -0.14]}, "conductivity_mass_in_electron_masses": {"300 K": [4.3, 4.3, 4.3, 4.5], "600 K": [6.0, 6.0, 6.0, 6.2], "900 K": [7.8, 7.8, 7.8, 8.0]}, "seebeck_mass_in_electron_masses": {"300 K": [13, 13, 13, 13], "600 K": [9.5, 9.6, 9.5, 9.2], "900 K": [7.7, 7.7, 7.7, 7.5]}, "highest_power_factor_over_relaxation_time_1e10_W_per_m_K2_s": {"300 K": 35, "600 K": 35, "900 K": 32}, "doping_at_that_power_factor_per_cm3": {"300 K": 1e+21, "600 K": 1e+21, "900 K": 1e+21}, "seebeck_coefficient_at_that_power_factor_microvolt_per_K": {"300 K": 234, "600 K": 278, "900 K": 303}, "gap_of_these_bands_eV": 1.43}, "structure": {"cell": {"a": 4.929, "c": 14.057}, "sites": [["Cu", "6c", 0, 0, 0.1415], ["V", "6c", 0, 0, 0.3552], ["O", "18f", 0.0078, 0.37, 0.9237]], "relaxed_in": "r²SCAN", "starting_structure": "a calculated one from the Materials Project"}, "ground_state": {"method": "r²SCAN", "program": "dft", "energy_above_hull_meV_per_atom": 0, "magnetic_order": "none"}, "notes_on_the_results": {"notes": ["The bands are r²SCAN's, corrected by a fit to HSE06's own levels at 41 k-points. Near the edges the fit misses a point that is left out of it by about 3 meV, on average.", "The bands have a gap of 1.43 eV, against a gap of 0.70 eV in r²SCAN with spin–orbit coupling.", "Within 0.3 eV of their top, the valence bands have maxima at Γ (one valley), at a point near k = (0, 0, 0.56) (2 valleys, 0.02 eV lower) and at a point near k = (0.42, −0.04, 1.36) (6 valleys, 0.02 eV lower). Here k is in the reciprocal axes of the conventional cell. Valleys with a barrier of under 15 meV between them count as one.", "The undoped crystal's own electrons and holes change the coefficient by 10 μV/K or more up to 10¹⁸ per cm³ at 900 K, and the second set's often at heavier doping and lower temperature too. Those values hang on the gap, and on giving electrons and holes the same relaxation time.", "The undoped values hang on the gap, and the coefficient above all on the assumption that electrons and holes have the same relaxation time. At 300 and 600 K the gap is too wide for the sums to give them.", "The highest power factor is sought among the dopings of 10¹⁷ to 10²¹ per cm³ that give the coefficient the carriers' own sign, and leave the Fermi level within 0.5 eV of the gap. At 300, 600 and 900 K it is still rising at one of those limits."]}, "run_times": {"this_property": ["r²SCAN+SOC single point with band energies, 5 runs (10 atoms, 200 k-points): from 13 s (bands at 10 k-points) to 52 s (bands at 131 k-points) on 16 vCPUs, summing to 3.0 min.", "Gaussian-process model of a hybrid's correction to the bands, 3 runs: 2 to 3 s each on 4 vCPUs (AMD EPYC), summing to 8 s.", "HSE06+SOC single point with band energies, 2 runs (10 atoms, 50 k-points, light settings): 7.0 min (bands at 13 k-points) and 7.3 min (bands at 18 k-points) on 16 vCPUs.", "BoltzTraP2, band interpolation and Boltzmann transport (10 atoms, 12 bands, 335 irreducible k-points): 11 s on 4 vCPUs (AMD EPYC).", "BoltzTraP2, band interpolation and search for valleys (10 atoms, 12 bands, 335 irreducible k-points): 3 s on 4 vCPUs (AMD EPYC).", "Together these used 4.7 vCPU-hours."]}}